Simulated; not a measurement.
{"formula": "Ca2Ge", "space_group": "Pnma", "property": "relaxed structure and ground state", "method": {"name": "r²SCAN+D4", "program": "dft", "in_general": "The crystal is relaxed with density functional theory in a plane-wave PAW code, using r²SCAN+D4, with spin. That is r²SCAN, a meta-GGA functional, with the D4 correction for dispersion forces. DFT starts from a learned potential's guess (PET-MAD or PET-OMat) where that lies near the starting structure, and from the starting structure too where the guess goes far. A few collinear magnetic orders are tried wherever a moment survives, and the relaxation keeps the starting symmetry unless such an order lowers it. All this is at 0 K, for perfectly ordered crystals, without zero-point energy, spin–orbit coupling or a Hubbard U. D4 adds an attraction between pairs of atoms, whose strength goes by their elements, their numbers of neighbours and their estimated charges, and a term for triples. For many elements the pairs' strength can change abruptly with the number of neighbours, which put steps of up to 40 meV per atom in the energies of their measured crystals as we scaled the cells. Such steps turned up with Be, Na, Mg, K, Ca, Cr, Mn, Fe, Co, Ni, Rb, Sr, Tc, Ru, Pd, In, Sn, Cs, Ba, Eu, Re, Os, Tl and Pb, though seldom with some of them. Smaller ones, of up to about 7 meV per atom, also turned up with some of the other elements, most often Mo and W.", "caveats": ["This is the usual orthorhombic Ca₂Ge. A hexagonal structure has also been reported, whose bonds are implausible."]}, "notes": ["The dispersion term of r²SCAN+D4 can change abruptly with an atom's number of neighbours. As we scaled measured crystals' cells, this put steps of up to 25 meV per atom in the energies of some with Ca. We didn't check this crystal or its elements' references for such a step. One could make its cell and energy wrong."], "structure": {"cell": {"a": 7.624, "b": 4.822, "c": 8.995}, "sites": [["Ca", "4c", 0.0188, 0.25, 0.1774], ["Ca", "4c", 0.1537, 0.25, 0.5758], ["Ge", "4c", 0.2535, 0.25, 0.8966]], "relaxed_in": "r²SCAN+D4", "starting_structure": "a calculated one from the Materials Project", "before_relaxation": {"space_group": "Pnma", "cell": {"a": 7.649, "b": 4.851, "c": 9.014}, "sites": [["Ca", "4c", 0.0182, 0.25, 0.1783], ["Ca", "4c", 0.1544, 0.25, 0.5762], ["Ge", "4c", 0.2535, 0.25, 0.8978]]}}, "values": {"volume_Å3_per_atom": 27.56, "density_g_per_cm3": 3.07, "formation_energy_eV_per_atom": -0.704, "band_gap_eV": 0.59, "least_direct_gap_eV": 0.59, "magnetic_order": "none"}, "notes_on_the_results": {"notes": ["Relaxed Ca₂Ge: space group Pnma, 12 atoms in the primitive cell, 27.56 Å³ per atom, 3.07 g/cm³", "Neighbours: Ca1 has 5 Ge (1 at 3.10, 2 at 3.25 and 2 at 3.57 Å) and 6 Ca at 3.53 to 3.73 Å. Ca2 has 4 Ge (1 at 2.98, 2 at 2.99 and 1 at 3.06 Å) and 8 Ca at 3.53 to 3.73 Å. Ge has 9 Ca at 2.98 to 3.57 Å.", "Formation energy: −0.704 eV per atom, from fcc Ca (space group Fm-3m) and Ge (space group Fd-3m).", "Magnetism: no moments survive from a start with parallel spins.", "Band gap (r²SCAN+D4): 0.59 eV, direct, at Γ."]}, "run_times": {"this_calculation": ["r²SCAN+D4 single point, 2 runs (12 atoms): 17 s (120 k-points) and 18 s (45 k-points, spin-polarised) on 4 vCPUs (Intel Xeon).", "r²SCAN+D4 relaxation (12 atoms, 60 k-points, 4 steps): 12 s on 16 vCPUs (Intel Xeon).", "r²SCAN+D4 single point with band energies (12 atoms, 72 k-points, bands at 87 k-points): 10 s on 16 vCPUs (AMD EPYC).", "r²SCAN+D4 single point with band energies (12 atoms, 72 k-points, bands at 4 k-points): 13 s on 4 vCPUs (Intel Xeon).", "Together these used 9.1 vCPU-minutes."]}}